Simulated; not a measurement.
{"formula": "La2CuGaS5", "space_group": "Cmc2_1", "property": "refractive index and optical absorption", "method": {"name": "r²SCAN by independent particles, moved to HSE06's gap, without excitons, local fields, phonons or spin–orbit coupling", "program": "dft", "known_error": "In our tests on 54 crystals with direct gaps over 1.2 eV, it missed the refractive index measured below the gap by 3% on average, while Abbe numbers were about a quarter too high, and absorption near the edge was often only half the measured."}, "notes": ["r²SCAN misplaces the f levels of La, so the transitions from or to them are unreliable.", "The onsets share the error of HSE06's gap. In our tests on 80 compounds of Cu or Ag, HSE06 missed the measured gap by 0.35 eV on average, and was usually too narrow.", "The remaining notes are on the crystal's structure and ground state.", "r²SCAN puts Cu's and Ag's filled d levels too high, so such a compound's gap is typically 0.6 to 1.1 eV too narrow, and can close."], "caution": "Some of these results are doubtful; see the notes after them.", "structure": {"cell": {"a": 3.929, "b": 17.292, "c": 11.519}, "sites": [["La", "4a", 0, 0.1158, 0], ["La", "4a", 0, 0.1342, 0.3825], ["Cu", "4a", 0, 0.2435, 0.604], ["Ga", "4a", 0, 0.4281, 0.2326], ["S", "4a", 0, 0.0441, 0.6299], ["S", "4a", 0, 0.2918, 0.0264], ["S", "4a", 0, 0.3173, 0.3365], ["S", "4a", 0, 0.3592, 0.6878], ["S", "4a", 0, 0.4977, 0.9007]], "relaxed_in": "r²SCAN", "starting_structure": "a calculated one from the Alexandria database"}, "values": {"refractive_index_at_long_wavelengths": 2.64, "electronic_permittivity": 6.95, "refractive_index_at_589_nm": 2.93, "refractive_index_at_589_nm_by_polarisation": {"along a": 2.94, "along b": 2.92, "along c": 2.94}, "birefringence_at_long_wavelengths": 0.086, "birefringence_at_589_nm": 0.014, "abbe_number": null, "onset_of_direct_absorption_at_1_per_μm_eV": 2.13, "onset_above_band_gap_eV": 0.23, "onset_of_direct_absorption_at_10_per_μm_eV": 3.3, "direct_absorption_at_589_nm_per_μm": 0.85, "efficiency_of_an_ideal_solar_cell_0.5_μm_thick_by_direct_absorption_percent": 18.1}, "ground_state": {"method": "r²SCAN", "program": "dft", "energy_above_hull_meV_per_atom": 49, "magnetic_order": "none"}, "notes_on_the_results": {"notes": ["Every transition is moved up by 0.73 eV, which makes the least direct gap 1.97 eV, as in HSE06. The band gap in HSE06 is 1.90 eV, and without phonons nothing is absorbed between the two.", "The transition across r²SCAN's least direct gap, at Γ, is forbidden or nearly so: its Kane energy 2|p|²/m is under 0.01 eV. The first transition at that point whose mean Kane energy is 1 eV or more lies 1.59 eV higher.", "Some polarisation reaches 1 per μm at 2.06 eV, and at 2.22 eV all of them do, a spread of 0.16 eV. By axis, it is first reached at 2.22 eV along a, 2.06 eV along b and 2.22 eV along c.", "Up to 9 eV, the mean ε₂, smoothed, has a peak of 9.9 at 6.5 eV.", "Light of 589 nm lies above the direct gap, so the index there is the real part of a complex one, which we haven't tested and which can change fast with the wavelength. The mean index rises by 0.1299 from 656 to 486 nm, for an Abbe number of 14.9, which doesn't count, since the crystal absorbs at or near those wavelengths.", "Sunlight (AM1.5G) offers 16.9 mA/cm² above the band gap of 1.90 eV, of which a film 500 nm thick on a mirror, with no reflection at its front, absorbs 12.3 by direct transitions. With only the radiative loss of a perfect absorber with that gap, a film's efficiency would be 18.1%."]}, "run_times": {"this_property": ["HSE06 single point with band energies (18 atoms, 60 k-points, bands at 3 k-points): 55 s on 32 vCPUs (AMD EPYC).", "r²SCAN single point with independent-particle optics, 2 runs (18 atoms, 81 k-points): 61 s (1 k-point for the optics, 74 empty bands) and 17 min (122 empty bands) on 4 vCPUs (AMD EPYC).", "Together these used 1.7 vCPU-hours."]}}